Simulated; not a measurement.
{"formula": "TiMo2Se4S2", "space_group": "P3m1", "property": "phonon spectrum", "method": {"name": "harmonic phonons by finite displacements in r²SCAN+rVV10", "program": "Our DFT code for the forces and phonopy 4.13 for the interpolation, with our own scripts for the force constants and sums", "known_error": "In our tests of r²SCAN, 11 of 136 crystals with a measured structure had an imaginary mode, and in 7 crystals whose lowest mode was at 20i to 73i cm⁻¹, VASP's lay within 9 cm⁻¹ of it."}, "notes": ["The force constants are from frozen waves at 4 distinct wavevectors, on a superlattice that is at least 6 Å across. The softest waves were calculated again with more k-points.", "The electrons are smeared by 0.15 eV, which weakens any anomaly that comes from the Fermi surface.", "The zone's boundary is listed only where a wave doubles the cell.", "In a metal an imaginary mode can depend on the functional: in our test on a compound without moments, one of about 70i cm⁻¹ in r²SCAN was a real 75 in PBEsol.", "The k-points can move a metal's low modes far: in our tests a denser mesh raised one by half in one metal, and made a large imaginary one real in another.", "The dispersion's lines are in the reciprocal axes of the conventional cell, and run from Γ up to the wave that doubles the primitive cell. A point with * is interpolated, which is least sure for the lowest branches, and can make a real mode imaginary. On a superlattice under 10 Å across, a low mode with * can be off by half or more, as one was in our test of HfVGe. A mode with * that lies below the lowest calculated one may be the interpolation's own error.", "A negative frequency is an imaginary one."], "caution": "Some of these results are doubtful; see the notes after them.", "values": {"has_imaginary_modes": true, "most_imaginary_frequency_cm-1": -12, "most_imaginary_at": "A", "highest_frequency_cm-1": 415, "optical_frequencies_at_gamma_cm-1": [-6, -6, 22, 22, 36, 48, 129, 129, 168, 168, 168, 168, 243, 246, 286, 286, 287, 287, 298, 298, 344, 350, 380, 406], "frequencies_at_zone_boundary_cm-1": {"A": [-12, -12, 14, 14, 19, 20, 20, 27, 50, 129, 129, 168, 168, 168, 168, 243, 246, 286, 286, 287, 287, 298, 298, 345, 349, 380, 406], "M": [56, 108, 110, 133, 138, 162, 163, 167, 183, 184, 200, 202, 206, 221, 222, 265, 273, 277, 278, 279, 293, 293, 295, 295, 299, 316, 415], "L": [56, 108, 110, 133, 138, 162, 163, 167, 183, 184, 200, 202, 206, 221, 222, 265, 273, 277, 278, 279, 293, 293, 295, 295, 299, 316, 415]}, "dispersion_cm-1": {"(ζ, 0, 0)": {"ζ = 0": [-6, -6, 0, 0, 0, 22, 22, 36, 48, 129, 129, 167, 167, 168, 168, 243, 246, 286, 286, 287, 287, 298, 298, 344, 350, 380, 406], "ζ = 1/4*": [44, 74, 77, 82, 84, 117, 120, 121, 168, 176, 177, 193, 194, 205, 208, 224, 224, 282, 283, 295, 296, 299, 308, 321, 324, 349, 392], "ζ = 1/2": [56, 108, 110, 133, 138, 162, 163, 167, 183, 184, 200, 202, 206, 221, 222, 265, 273, 277, 278, 279, 293, 293, 295, 295, 299, 316, 415]}, "(ζ, ζ, 0)": {"ζ = 0": [-6, -6, 0, 0, 0, 22, 22, 36, 48, 129, 129, 167, 167, 168, 168, 243, 246, 286, 286, 287, 287, 298, 298, 344, 350, 380, 406], "ζ = 1/3*": [-17, 141, 143, 154, 154, 162, 163, 194, 195, 199, 200, 203, 204, 240, 245, 252, 253, 261, 275, 276, 278, 288, 288, 293, 294, 345, 403], "ζ = 1/2": [56, 108, 110, 133, 138, 162, 163, 167, 183, 184, 200, 202, 206, 221, 222, 265, 273, 277, 278, 279, 293, 293, 295, 295, 299, 316, 415]}, "(0, 0, ζ)": {"ζ = 0": [-6, -6, 0, 0, 0, 22, 22, 36, 48, 129, 129, 167, 167, 168, 168, 243, 246, 286, 286, 287, 287, 298, 298, 344, 350, 380, 406], "ζ = 1/4*": [-11, -11, 11, 11, 12, 21, 21, 32, 49, 129, 129, 167, 167, 168, 168, 243, 246, 286, 286, 287, 287, 298, 298, 345, 349, 380, 406], "ζ = 1/2": [-12, -12, 14, 14, 19, 20, 20, 27, 50, 129, 129, 168, 168, 168, 168, 243, 246, 286, 286, 287, 287, 298, 298, 345, 349, 380, 406]}}, "density_of_states": {"bin_width_cm-1": 25, "percent_of_modes": [1, 4, 3, 4, 6, 7, 8, 12, 12, 4, 4, 22, 8, 3, 0, 2, 2], "percent_imaginary": 0.1}, "mean_frequency_cm-1": null, "zero_point_energy_meV_per_atom": null, "vibrational_entropy_J_per_K_mol_atoms": null, "isochoric_heat_capacity_J_per_K_mol_atoms": null}, "structure": {"cell": {"a": 3.315, "c": 19.614}, "sites": [["Ti", "1a", 0, 0, 0], ["Mo", "1a", 0, 0, 0.348], ["Mo", "1b", "1/3", "2/3", 0.6791], ["Se", "1a", 0, 0, 0.595], ["Se", "1a", 0, 0, 0.7635], ["Se", "1b", "1/3", "2/3", 0.2637], ["Se", "1b", "1/3", "2/3", 0.4322], ["S", "1b", "1/3", "2/3", 0.0764], ["S", "1b", "1/3", "2/3", 0.9233]], "relaxed_in": "r²SCAN+rVV10", "starting_structure": "a calculated one from the Alexandria database"}, "ground_state": {"method": "r²SCAN+rVV10", "program": "our DFT code", "energy_above_hull_meV_per_atom": 70, "magnetic_order": "none"}, "notes_on_the_results": {"notes": ["There are imaginary modes at 2 of the 4 wavevectors that were calculated. The lowest calculated mode is 12i cm⁻¹ at A. It has 37% of its kinetic energy on Se, 23% on S, 22% on Mo and 17% on Ti, and moves the atoms mostly perpendicular to c. So the crystal, as calculated, would probably distort at 0 K, unless zero-point motion prevents it. Heat can make such a structure stable, which harmonic phonons can't show.", "The sums over the modes don't count as values, since they need every mode to be real. With every imaginary mode taken as a real one of the same size, the sums over the zone give a mean frequency of 216 cm⁻¹, a zero-point energy of 40.1 meV per atom, and at 298 K an entropy of 28.3 and a heat capacity of 22.5 J/(K·mol of atoms).", "It's calculated as a metal, without LO–TO splitting, so if the real crystal has a gap, the top of each band of modes may be too low.", "The remaining notes are on the crystal's structure and ground state.", "The ground state's bands, in r²SCAN+rVV10, touch or overlap only slightly, and that functional can close a real gap."]}, "run_times": {"this_property": ["Our DFT code, r²SCAN+rVV10 single point, 92 runs: from 30 s (9 atoms, 648 k-points) to 4.9 min (18 atoms, 864 k-points) on 16 vCPUs, summing to 2.5 h.", "phonopy, phonon spectrum and thermal properties from given force constants (9 atoms): 2 s on 4 vCPUs (AMD EPYC).", "phonopy, phonon density of states from given force constants (9 atoms): 2 s on 4 vCPUs (AMD EPYC).", "phonopy, phonon dispersion from given force constants (9 atoms): 2 s on 4 vCPUs (AMD EPYC).", "Together these used 41 vCPU-hours."]}}